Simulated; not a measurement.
{"formula": "La6Al2SiS14", "space_group": "P3", "property": "spin–orbit splittings at the band edges", "method": {"name": "r²SCAN with spin–orbit coupling", "program": "dft", "known_error": "In our tests on 11 semiconductors with no atom heavier than tellurium, r²SCAN's split-off energies were typically 5% under the measured ones (in Carrier and Wei, arXiv:cond-mat/0403409), while its gaps are usually too narrow, and its spin splittings have had only one test against measurement (Sakano et al., arXiv:1205.3005)."}, "notes": ["The bands, and so the gap, were made self-consistent with spin–orbit coupling, with no atom moved.", "Coordinates of k are in the reciprocal axes of the conventional cell.", "The remaining notes are on the crystal's structure and ground state.", "The gap in r²SCAN is typically 20 to 30% too narrow, by our tests."], "values": {"r²SCAN_gap_without_the_coupling_eV": 2.4, "r²SCAN_gap_with_the_coupling_eV": 2.38, "valence_top_at": "Γ", "conduction_bottom_at": "near k = (0.66, −0.31, 0.01)", "valence_split_off_energy_eV": 0.14, "valence_spin_splitting_meV": 0, "valence_spin_splitting_coefficient_α_eV_Å": "under 0.05", "conduction_spin_splitting_meV": 4}, "structure": {"cell": {"a": 10.287, "c": 5.895}, "sites": [["La", "3d", 0.1009, 0.2999, 0], ["La", "3d", 0.46, 0.4311, 0.5121], ["Al", "1a", 0, 0, 0.5855], ["Al", "1b", "1/3", "2/3", 0.7407], ["Si", "1c", "2/3", "1/3", 0.0915], ["S", "1a", 0, 0, 0.2122], ["S", "1c", "2/3", "1/3", 0.7348], ["S", "3d", 0.1032, 0.5817, 0.9683], ["S", "3d", 0.1818, 0.4349, 0.5103], ["S", "3d", 0.2312, 0.1468, 0.73], ["S", "3d", 0.4487, 0.1903, 0.2288]], "relaxed_in": "r²SCAN", "starting_structure": "a guess, made by putting other elements into another crystal's structure, and relaxing or resizing it with learned potentials"}, "ground_state": {"method": "r²SCAN", "program": "dft", "energy_above_hull_meV_per_atom": 0, "magnetic_order": "none"}, "notes_on_the_results": {"notes": ["Without the coupling, the valence edge at Γ has three levels within 131 meV. With it, the second pair of levels there lies 105 meV lower than the first, and the third 222 meV lower. That fits one threefold level which the crystal field has split, with a split-off energy of 141 meV, though the levels' orbitals weren't examined.", "Without the coupling, the conduction edge isn't a threefold level that lies clear of the other bands, so it gets no split-off energy.", "Spins at the valence edge: the band's two branches lie within 1 meV of each other. Near Γ they have no splitting that is linear in k, or one with a coefficient under 0.05 eV Å. The fit gives about 0.023, which is too small to be resolved here.", "Spins at the conduction edge: the band's two branches lie 3.7 meV apart. The edge lies 0.191 Å⁻¹ from M, where time reversal makes them meet, and 72 meV lower than the band there. That is more than the splitting, so the edge has been moved by something else, and no linear coefficient describes it."]}, "run_times": {"this_property": ["r²SCAN+SOC single point with band energies (23 atoms, 24 k-points, with a search for the band edges over many further k-points): 2.2 min on 16 vCPUs (AMD EPYC)."]}}